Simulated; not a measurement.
{"formula": "CaLaAuTe3", "space_group": "P2_1/m", "property": "band gap", "method": {"name": "HSE06, without phonons or spin–orbit coupling, but for the values that name the coupling", "program": "dft", "known_error": "In our tests on 27 semiconductors to which it gave under 1 eV, HSE06 missed the measured gap by 0.2 eV on average."}, "notes": ["The change that spin–orbit coupling makes to the gap is from HSE06 made self-consistent with it.", "In our tests on 16 gaps under 4 eV, HSE06 with the coupling was 0.2 eV narrower than measured on average, and it can be 1 eV narrower in an ionic crystal.", "Coordinates of k are in the reciprocal axes of the conventional cell."], "values": {"band_gap_eV": 0.88, "gap_type": "indirect", "valence_top_at": "Γ", "conduction_bottom_at": "zone-boundary point k = (0, 0, 0.5)", "least_direct_gap_eV": 0.92, "least_direct_gap_at": "zone-boundary point k = (0, 0, 0.5)", "band_gap_with_spin_orbit_eV": 0.77, "least_direct_gap_with_spin_orbit_eV": 0.88}, "structure": {"cell": {"a": 8.676, "b": 4.357, "c": 10.254, "beta": 101.86}, "sites": [["Ca", "2e", 0.2036, 0.25, 0.2774], ["La", "2e", 0.6841, 0.25, 0.1733], ["Au", "2e", 0.0914, 0.25, 0.5837], ["Te", "2e", 0.0553, 0.25, 0.8472], ["Te", "2e", 0.5902, 0.25, 0.8459], ["Te", "2e", 0.7304, 0.25, 0.4863]], "relaxed_in": "r²SCAN+rVV10", "starting_structure": "a calculated one from the Open Quantum Materials Database"}, "ground_state": {"method": "r²SCAN+rVV10", "program": "dft", "energy_above_hull_meV_per_atom": 96, "band_gap_eV": 0.58, "band_gap_with_spin_orbit_eV": 0.51, "magnetic_order": "none"}, "run_times": {"this_property": ["HSE06 single point with band energies (12 atoms, 48 k-points, bands at 2 k-points): 54 s on 32 vCPUs (Intel Xeon).", "HSE06 single point with band energies (12 atoms, 12 k-points, bands at 1 k-point): 19 s on 16 vCPUs (Intel Xeon).", "HSE06+SOC single point with band energies (12 atoms, 12 k-points, bands at 1 k-point): 84 s on 32 vCPUs (Intel Xeon).", "Together these used 79 vCPU-minutes."]}}